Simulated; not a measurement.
{"formula": "RbIBr4", "space_group": "C2/c", "property": "band gap", "method": {"name": "HSE06, without phonons or spin–orbit coupling, but for the values that name the coupling", "program": "dft", "known_error": "In our tests on 150 semiconductors to which it gave 1 to 4 eV, HSE06 missed the measured gap by 0.3 eV on average, and was up to about 1 eV too narrow in ionic ones."}, "notes": ["HSE06's band edges were sought on its k-mesh, at points where the ground state's bands lie at or near their edges, and where its own levels pointed to a narrower gap. So a place that symmetry doesn't fix is usually taken from those bands, and is only rough.", "The change that spin–orbit coupling makes to the gap is from HSE06 made self-consistent with it.", "In our tests on 16 gaps under 4 eV, HSE06 with the coupling was 0.2 eV narrower than measured on average, and it can be 1 eV narrower in an ionic crystal.", "Coordinates of k are in the reciprocal axes of the conventional cell."], "structure": {"cell": {"a": 12.978, "b": 5.97, "c": 11.077, "beta": 97.97}, "sites": [["Rb", "4e", 0, 0.2483, 0.25], ["I", "4c", 0.25, 0.25, 0], ["Br", "8f", 0.0448, 0.2458, 0.9217], ["Br", "8f", 0.2276, 0.0943, 0.6529]], "relaxed_in": "r²SCAN+rVV10", "starting_structure": "a calculated one from the Alexandria database"}, "values": {"band_gap_eV": 2.85, "gap_type": "direct", "valence_top_at": "near k = (0.5, 0.39, 0.17)", "conduction_bottom_at": "near k = (0.5, 0.39, 0.17)", "least_direct_gap_eV": 2.85, "band_gap_with_spin_orbit_eV": 2.75, "gap_type_with_spin_orbit": "indirect, but nearly direct", "least_direct_gap_with_spin_orbit_eV": 2.76}, "ground_state": {"method": "r²SCAN+rVV10", "program": "dft", "energy_above_hull_meV_per_atom": 0, "band_gap_eV": 2.12, "band_gap_with_spin_orbit_eV": 2.04, "magnetic_order": "none"}, "notes_on_the_results": {"notes": ["The conduction bands are as low at a point near k = (0.43, 0.31, 0.05), to within 0.01 eV."]}, "run_times": {"this_property": ["HSE06 single point with band energies, 2 runs (12 atoms): 12 s (24 k-points, bands at 6 k-points) and 18 s (15 k-points, bands at 3 k-points) on 16 vCPUs.", "HSE06+SOC single point with band energies (12 atoms, 15 k-points, bands at 3 k-points): 58 s on 16 vCPUs (AMD EPYC).", "Together these used 23 vCPU-minutes."]}}